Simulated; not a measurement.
{"formula": "C12H22Br2", "space_group": "C2/c", "property": "orbital make-up of the electronic states", "method": {"name": "r²SCAN+rVV10, with Löwdin's projections of the states", "program": "our DFT code", "known_error": "In our tests on 61 crystals, our DFT code and VASP agreed within 0.05 eV on a centre and 1 point on a share nine times in ten, but another choice of orbitals often changes a share by 10 to 60% of itself, and typically moves a centre by 0.1 eV, or by 0.3 for an early metal's d and 0.7 for a metal's p."}, "notes": ["Our DFT code projects the states on free atoms' orbitals, made orthogonal by Löwdin's method, and our own script averages over energy, so counts and shares are approximate.", "A shell's centre is the mean energy of the middle 80% of its filled states, over all its element's atoms, and its marks are the means around their 10% and 90% points. Its count includes its share of the bonds, so a formally empty shell has one too.", "Energies are from the valence-band top, and states are counted down to −12 eV, or −17 for C 2p and Br 4p. A shell may have gaps between its marks, so its centre is a mean and needn't be a level. Weight in a distant band can pull a mark far out, and the centre too.", "The shares of the highest filled and the lowest empty state are means over any states that are degenerate with them. Those within 0.3 eV can differ, since a flatter band nearby can outweigh that state.", "The rest of the states lies in shells that aren't named, such as most elements' outer s, or in no orbital, as between the atoms.", "These states are calculated without spin–orbit coupling, which would split Br 4p.", "The remaining notes are on the crystal's structure and ground state.", "In a crystal of molecules, the gap in r²SCAN+rVV10 was typically 35 to 45% narrower than by G₀W₀ in our tests."], "values": {"filled_shells": {"C 2p": {"electrons_per_atom": 3.2, "centre_eV": null, "lower_mark_eV": null, "upper_mark_eV": -1.8}, "H 1s": {"electrons_per_atom": 0.7, "centre_eV": -4.86, "lower_mark_eV": -10.6, "upper_mark_eV": -2.4}, "Br 4p": {"electrons_per_atom": 5.2, "centre_eV": -1.77, "lower_mark_eV": -4.8, "upper_mark_eV": -0.7}}, "shares_within_0.3_eV_of_the_valence_band_top_percent": {"C 2p": 69, "Br 4p": 26, "H 1s": 3, "the rest": 2}, "shares_within_0.3_eV_of_the_conduction_band_bottom_percent": {"C 2p": 58, "Br 4p": 28, "H 1s": 1, "the rest": 12}, "shares_of_the_highest_filled_state_percent": {"C 2p": 72, "Br 4p": 23, "H 1s": 3, "the rest": 1}, "shares_of_the_lowest_empty_state_percent": {"C 2p": 60, "Br 4p": 27, "H 1s": 2, "the rest": 11}}, "structure": {"cell": {"a": 15.582, "b": 7.186, "c": 10.995, "beta": 93.26}, "sites": [["C", "8f", 0.0866, 0.1361, 0.1497], ["C", "8f", 0.143, 0.0709, 0.4949], ["C", "8f", 0.1555, 0.4169, 0.0138], ["C", "8f", 0.1695, 0.0804, 0.0888], ["C", "8f", 0.2105, 0.2488, 0.0239], ["C", "8f", 0.2274, -0.0041, 0.1931], ["H", "8f", 0.0379, 0.1955, 0.0861], ["H", "8f", 0.0595, 0.0102, 0.1878], ["H", "8f", 0.099, 0.2338, 0.2249], ["H", "8f", 0.0975, 0.0154, 0.425], ["H", "8f", 0.1114, 0.1851, 0.5407], ["H", "8f", 0.1171, 0.441, 0.0915], ["H", "8f", 0.1887, 0.4574, 0.4913], ["H", "8f", 0.1878, 0.093, 0.7478], ["H", "8f", 0.1975, 0.1272, 0.4488], ["H", "8f", 0.22, 0.4106, 0.3362], ["H", "8f", 0.2447, 0.3956, 0.7475], ["Br", "8f", 0.0646, 0.3936, 0.8762]], "relaxed_in": "r²SCAN+rVV10", "starting_structure": "a measured one from the Crystallography Open Database"}, "ground_state": {"method": "r²SCAN+rVV10", "program": "our DFT code", "energy_above_hull_meV_per_atom": 82, "magnetic_order": "none"}, "notes_on_the_results": {"notes": ["Part of C 2p lies far down, among the s bands, which pull its lower mark down to −10.0 eV, and can pull its centre too, which comes out at −4.58 eV, so neither is given as a value.", "The remaining notes are on the crystal's structure and ground state.", "Its volume ends 5% smaller than in the measured structure from which it began. The calculation leaves out thermal and zero-point expansion."]}, "run_times": {"this_property": ["Our DFT code, r²SCAN+rVV10 single point with density of states (72 atoms, 48 k-points, 405-point k-mesh for the density of states): 84 s on 16 vCPUs (AMD EPYC)."]}}